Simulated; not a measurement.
{"formula": "Mg3MoO6", "space_group": "R3", "property": "infrared spectrum", "method": {"name": "r²SCAN, from the harmonic vibrations at Γ and the Born charges", "program": "dft", "known_error": "In our tests of r²SCAN on 200 measured infrared and Raman lines of 41 crystals, half of the frequencies were within 1.6% and nine in ten within 7%, soft ones worst, but no intensity was compared with a measurement."}, "notes": ["By symmetry, the optical modes are 9A + 9E, seen in both Raman and infrared spectra.", "Only a few kinds of bond are examined in naming a mode's motion, so it may also stretch others.", "The lines are at their harmonic, transverse frequencies. Stability away from Γ wasn't calculated. Intensities are areas, averaged over directions and for a mole of the formula as it's written. A relative one has the largest as 100. Brackets give the direction of the field that is absorbed. Only the main shares of the kinetic energy are given.", "The remaining notes are on the crystal's structure and ground state.", "The gap in r²SCAN is typically 20 to 30% too narrow, by our tests."], "structure": {"cell": {"a": 5.125, "c": 13.8}, "sites": [["Mg", "3a", 0, 0, 0], ["Mg", "3a", 0, 0, 0.2163], ["Mg", "3a", 0, 0, 0.505], ["Mo", "3a", 0, 0, 0.7085], ["O", "9b", 0.034, 0.3337, 0.7737], ["O", "9b", 0.0453, 0.6736, 0.2799]], "relaxed_in": "r²SCAN", "starting_structure": "a calculated one from the Alexandria database"}, "values": {"infrared_active_lines": 18, "strongest_line_cm-1": 492, "its_intensity_km_per_mol": 1780, "total_intensity_km_per_mol": 10061, "highest_polar_longitudinal_frequency_cm-1": 811, "lines": [{"frequency_cm-1": 203, "symmetry": "A (∥ c)", "relative_intensity": 8, "raman_active": true, "kinetic_energy": "Mg 69%, Mo 26%"}, {"frequency_cm-1": 229, "symmetry": "E (⊥ c)", "relative_intensity": 46, "raman_active": true, "kinetic_energy": "O 61%, Mg 26%"}, {"frequency_cm-1": 243, "symmetry": "A (∥ c)", "relative_intensity": 70, "raman_active": true, "kinetic_energy": "Mg 53%, O 46%", "motion": "stretches Mg–O"}, {"frequency_cm-1": 257, "symmetry": "E (⊥ c)", "relative_intensity": 8, "raman_active": true, "kinetic_energy": "O 50%, Mg 32%, Mo 19%"}, {"frequency_cm-1": 294, "symmetry": "E (⊥ c)", "relative_intensity": 17, "raman_active": true, "kinetic_energy": "O 76%, Mg 15%"}, {"frequency_cm-1": 319, "symmetry": "A (∥ c)", "relative_intensity": 11, "raman_active": true, "kinetic_energy": "Mg 73%, O 26%"}, {"frequency_cm-1": 330, "symmetry": "E (⊥ c)", "relative_intensity": 29, "raman_active": true, "kinetic_energy": "Mg 82%, O 16%"}, {"frequency_cm-1": 370, "symmetry": "A (∥ c)", "relative_intensity": 16, "raman_active": true, "kinetic_energy": "O 88%", "motion": "stretches Mg–O"}, {"frequency_cm-1": 377, "symmetry": "E (⊥ c)", "relative_intensity": 31, "raman_active": true, "kinetic_energy": "Mg 57%, O 37%"}, {"frequency_cm-1": 397, "symmetry": "A (∥ c)", "relative_intensity": 0, "raman_active": true, "kinetic_energy": "O 38%, Mg 38%, Mo 24%"}, {"frequency_cm-1": 418, "symmetry": "A (∥ c)", "relative_intensity": 14, "raman_active": true, "kinetic_energy": "O 82%, Mg 16%", "motion": "stretches Mg–O"}, {"frequency_cm-1": 421, "symmetry": "E (⊥ c)", "relative_intensity": 68, "raman_active": true, "kinetic_energy": "O 55%, Mg 41%", "motion": "stretches Mg–O"}, {"frequency_cm-1": 492, "symmetry": "E (⊥ c)", "relative_intensity": 100, "raman_active": true, "kinetic_energy": "O 90%"}, {"frequency_cm-1": 551, "symmetry": "A (∥ c)", "relative_intensity": 23, "raman_active": true, "kinetic_energy": "O 88%"}, {"frequency_cm-1": 585, "symmetry": "E (⊥ c)", "relative_intensity": 10, "raman_active": true, "kinetic_energy": "O 90%", "motion": "stretches Mg–O"}, {"frequency_cm-1": 608, "symmetry": "A (∥ c)", "relative_intensity": 34, "raman_active": true, "kinetic_energy": "O 91%", "motion": "stretches Mo–O and Mg–O"}, {"frequency_cm-1": 647, "symmetry": "E (⊥ c)", "relative_intensity": 77, "raman_active": true, "kinetic_energy": "O 88%", "motion": "stretches Mo–O and Mg–O"}, {"frequency_cm-1": 791, "symmetry": "A (∥ c)", "relative_intensity": 3, "raman_active": true, "kinetic_energy": "O 99%", "motion": "stretches Mo–O"}]}, "ground_state": {"method": "r²SCAN", "program": "dft", "energy_above_hull_meV_per_atom": 44, "magnetic_order": "none"}, "notes_on_the_results": {"notes": ["The Born charges, as means over directions and each element's atoms, are 2.29 for Mg, 6.53 for Mo and −2.23 for O. A line's dipole needn't follow from the mean Born charges, since their principal values run from 1.17 to 2.84 for Mg and from −3.95 to −1.28 for O."]}, "run_times": {"this_property": ["r²SCAN DFPT Γ-point phonons, permittivity and Born charges with their ground state (10 atoms, 162 k-points, further k-points of its own for the field's response): 64 s on 4 vCPUs (Intel Xeon Platinum 8259CL)."]}}